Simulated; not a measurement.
{"step": "HCOOH* → HCO* + OH*", "covered_by": "CO*, 10 in the cell, or 9.4 a nm²", "face": "Rh(211)", "about": "Part of a network of reactions for the thermal atomic layer deposition of Rh on itself. The slab was cut from the crystal at rev-vdW-DF2's lattice (a = 3.811 Å), and is 8.4 Å thick, with its lowest 50% of atoms held. It has (111) terraces three atoms wide, between (100) steps. In rev-vdW-DF2's tests of this slab with Cl, CO and an adatom, a finer k-mesh than the energies' moved an energy of adsorption by up to 0.02 eV (1.3%), a wider cell (where the site was the same) by 0.006 eV (0.4%), and more held layers by 0.03 eV (1.7%), where the percentages are of those energies' mean size. The clean slab has no moment in rev-vdW-DF2, but r²SCAN+rVV10 has a magnetic state that is 2 meV an atom lower, which isn't used.", "method": "Plane-wave PAW DFT in our DFT code. rev-vdW-DF2 made the structures and vibrations, from starts that learned potentials proposed, and r²SCAN+rVV10, optB88-vdW and RPBE are single points on those structures. optB88-vdW is close kin to rev-vdW-DF2, so their agreement shows little. RPBE has no dispersion, so it binds large fragments too weakly, to the slab and to each other. A star marks what is adsorbed. Energies are electronic, with no zero-point energy unless they say so. PET-MAD ran with D3 dispersion. The slab is Rh72, with its lowest 36 atoms held, in a cell of 1.07 nm² by 25 Å, with a dipole correction. Its k-mesh is 2×2 shifted for structures and 3×3 for energies, which are extrapolated from a Gaussian smearing of 0.2 eV. Each energy had a search for lower electronic states. rev-vdW-DF2's also tested for a magnet, and the other methods have spin only where it found one. In a bond or a structure the slab's atoms are marked (s) and the layer's (l), and z is from the slab's highest atom under the layer alone. Atoms count as bonded within 1.22 times the sum of their covalent radii plus 0.1 Å, and hollows of different stacking aren't told apart. Wavenumbers are with the slab held still, so by the reduced mass the stretch of a bond to one of its atoms is too low, by up to about half where that atom is much the lighter. The layer is held still too, so the stretch of a heavy atom's bond to one of its light atoms can be several times too low. The layer's copies are spectators, and whatever the equation names is added to them. Every structure has that same count, which stay whole on the slab but are arranged anew, and its energy is taken against the layer alone, as its own search arranged it, which needn't be the lowest way. What is added can squeeze the spectators into the rest of a small cell, which can cost more than on a wide face at this coverage. Only a metal atom that is added, bare or in a complex, may bond to spectators, and not if one of its ligands is their like. Any other bond to one counts as another species, and so as another step. Whether such a layer would form, or last at a process's temperature, isn't tested here. Each reactant and product is at its lowest found, in a cell of its own with the whole layer.", "the_layer_alone_in_rev-vdW-DF2": {"copies_by_their_bonds": {"C to 2 Rh": 7, "C to 1 Rh": 2, "C to 3 Rh": 1}}, "search": "The learned potential PET-MAD began 18 scans and 40 guesses with the bonds half made, tried tops in 112 further arrangements of the spectators, and refined the lowest. DFT tried 3 of its lowest paths, and a lower one may exist. Moves between sites, of the spectators too, are taken to be faster than the step.", "known_errors": ["Against 15 barriers of small molecules on Ru, Rh, Ir and NiAl, derived from measurements (three are those of functionals that match molecular beams, one of them RPBE), the mean absolute error was 0.41 eV (46% of the mean size) in rev-vdW-DF2, 0.50 (55%) in r²SCAN+rVV10, 0.35 (39%) in optB88-vdW and 0.16 (18%) in RPBE. On average rev-vdW-DF2 put the 7 from the gas 0.56 eV (77%) too low, the 5 splittings on the surface 0.29 eV (31%) too low and the 3 recombinations 0.28 eV (22%) too high. In rev-vdW-DF2, 29 differences between them of over 0.2 eV (0.87 on average) were 58% off, and 86% had the right sign. So rev-vdW-DF2 missed our pass mark (0.2 eV and 25%, with differences under 50% off and 85% right in sign). RPBE met it. Trends between faces are barely tested. No measured case had a halogen, a precursor or a large ligand, or was on Mo or a silicide.", "That check is of clean faces. Among spectators only two values were checked, water's binding among O on Ru and CO's barrier to burning among O on Rh (with 0.44 of a layer, against the measured 0.5), and the mean absolute error was 0.18 eV (20% of the mean size) in rev-vdW-DF2, 0.33 (37%) in r²SCAN+rVV10, 0.18 (21%) in optB88-vdW and 0.27 (30%) in RPBE. These are too few for a pass.", "A lower arrangement may exist. A fragment that is no step's reactant has seldom had such a start.", "Of 161 random states and tops on covered faces, a search twice as long from another seed found one lower by over 0.1 eV for 29 (18%), by 1.12 eV at most, and only a higher one for 25. It found one for 1 of the 2 that had none.", "In 14 random cases with no spin in the narrower cells, VASP's r²SCAN+rVV10 gave the saddles' heights over their two ends within 0.008 eV of this program's on average (1.0% of their mean size), and 0.04 eV at worst."], "outcome": "The top is a saddle that was converged on DFT's forces, with a negative curvature along its mode. DFT relaxations from its two sides gave the structures before and after it. Those could stop at 0.05 eV/Å, so either may be a shelf and no true minimum.", "top_above_the_reactants_eV": {"covered": {"rev-vdW-DF2": 1.77, "r²SCAN+rVV10": 1.78, "optB88-vdW": 1.96, "RPBE": 2.51, "range": "0.74 eV, 37% of their mean size (0.19 eV without RPBE)"}, "clean": {"rev-vdW-DF2": 0.65, "r²SCAN+rVV10": 0.61, "optB88-vdW": 0.64, "RPBE": 0.89}}, "top_above_the_free_molecule_eV": {"covered": {"rev-vdW-DF2": 1.01, "r²SCAN+rVV10": 0.76, "optB88-vdW": 1.18, "RPBE": 2.87, "range": "2.11 eV, 145% of their mean size (0.42 eV without RPBE)", "signs": "agree"}, "clean": {"rev-vdW-DF2": -0.35, "r²SCAN+rVV10": -0.59, "optB88-vdW": -0.39, "RPBE": 0.51}}, "top_above_the_products_eV": {"covered": {"rev-vdW-DF2": 1.31, "r²SCAN+rVV10": 1.45, "optB88-vdW": 1.39, "RPBE": 1.45, "range": "0.14 eV, 10% of their mean size (0.14 eV without RPBE)"}, "clean": {"rev-vdW-DF2": 1.19, "r²SCAN+rVV10": 1.41, "optB88-vdW": 1.08, "RPBE": 0.95}}, "reaction_energy_eV": {"covered": {"rev-vdW-DF2": 0.46, "r²SCAN+rVV10": 0.33, "optB88-vdW": 0.58, "RPBE": 1.06, "range": "0.73 eV, 120% of their mean size (0.25 eV without RPBE)", "signs": "agree"}, "clean": {"rev-vdW-DF2": -0.54, "r²SCAN+rVV10": -0.8, "optB88-vdW": -0.45, "RPBE": -0.06}}, "rise_of_the_top_from_the_clean_face_eV": {"rev-vdW-DF2": 1.36, "r²SCAN+rVV10": 1.35, "optB88-vdW": 1.57, "RPBE": 2.35, "range": "1.00 eV, 60% of their mean size (0.22 eV without RPBE)", "signs": "agree"}, "rates": {"about": "By transition-state theory, at kT/h over the highest in free energy of the top and the two sides, with no tunnelling, diffusion or count of equivalent paths. Where two fragments meet, a constant is per site, and is to be multiplied by both coverages. The adsorbate's atoms vibrate harmonically on a rigid slab, with imaginary modes and those under 50 cm⁻¹ raised to that, which understates the entropy of what is loosely bound. They leave out the layer's own vibrations and the entropy of its arrangements.", "°C": [200, 300, 400], "forward": {"rev-vdW-DF2_zero_point_change_to_the_top_eV": -0.1, "rev-vdW-DF2_prefactor_over_the_top_at_300_°C_per_s": "1.6e+12", "log10_rate_constant_per_s": {"rev-vdW-DF2": [-5.5, -2.4, -0.2], "r²SCAN+rVV10": [-5.7, -2.5, -0.3], "optB88-vdW": [-7.6, -4.1, -1.7], "RPBE": [-13.5, -8.9, -5.8], "range": [8.0, 6.5, 5.6], "range_without_RPBE": [2.1, 1.7, 1.5]}}, "backward": {"rev-vdW-DF2_zero_point_change_to_the_top_eV": -0.03, "rev-vdW-DF2_prefactor_over_the_top_at_300_°C_per_s": "2.6e+13", "log10_rate_constant_per_s": {"rev-vdW-DF2": [-0.3, 2.1, 3.9], "r²SCAN+rVV10": [-1.8, 0.9, 2.8], "optB88-vdW": [-1.1, 1.5, 3.3], "RPBE": [-1.8, 0.9, 2.8], "range": [1.5, 1.2, 1.1], "range_without_RPBE": [1.5, 1.2, 1.1]}}, "from_the_gas": {"about": "Of an ideal gas that is trapped at every collision, and then either leaves or takes this step, on 15 sites a nm². It assumes a free way to where the path begins, which may be a ready hole in the layer, so the real chance may be orders of magnitude lower.", "collisions_per_site_and_s_at_10_Pa": [12000.0, 11000.0, 10000.0], "log10_chance_per_collision_if_the_way_in_is_free": {"rev-vdW-DF2": [-14.9, -13.0, -11.6], "r²SCAN+rVV10": [-12.2, -10.8, -9.7], "optB88-vdW": [-16.7, -14.4, -12.8], "RPBE": [-34.6, -29.3, -25.4], "range": [22.4, 18.5, 15.7], "range_without_RPBE": [4.5, 3.6, 3.1]}}}, "in_rev-vdW-DF2": {"apart": {"HCOOH*": "O to 1 Rh", "HCO*": "C to 3 Rh; O to 1 Rh", "OH*": "O to 2 Rh"}, "along_the_path": {"before": {"eV_against_the_top_on_the_structures_mesh": -1.57, "parting_C2–O4_Å": 1.31, "bonded": "O to 1 Rh"}, "top": {"eV_against_the_top_on_the_structures_mesh": 0.0, "parting_C2–O4_Å": 1.71, "bonded": "C to 1 Rh; O to 2 Rh"}, "after": {"eV_against_the_top_on_the_structures_mesh": -0.37, "parting_C2–O4_Å": 2.46, "bonded": "C to 1 Rh; O to 2 Rh"}}, "at_the_top": {"bonds_to_the_slab_Å": {"C2–Rh(s)": [2.23], "O4–Rh(s)": [2.18, 2.22]}, "own_bonds_Å": {"O1–C2": 1.2, "C2–H3": 1.11, "C2–O4": 1.71, "O4–H5": 1.0}, "bader_charge_e": -0.19, "bader_charges_e": {"O1": -1.04, "C2": 1.06, "H3": 0.13, "O4": -0.95, "H5": 0.6}, "work_function_eV": {"the_layer_alone": 6.87, "with_it": 7.0}, "wavenumbers_cm-1": "351i 84 130 165 260 288 351 548 842 858 1056 1122 1657 2768 3233", "to_the_nearest_spectators_Å": ["H5–O(l) 1.82", "H3–C(l) 2.85", "O4–C(l) 2.94"], "structure_Å": "O1 0.00 0.00 1.99; C2 -0.19 -0.77 1.09; H3 0.07 -1.85 1.01; O4 -1.83 -0.87 0.61; H5 -2.27 -0.12 1.09; Rh(s) 0.52 0.11 -0.82; Rh(s) -1.85 -0.66 -1.60; Rh(s) -3.29 -2.39 0.06; O(l) -3.28 1.37 1.35; C(l) 0.03 -4.67 1.46; C(l) -4.51 -1.68 1.53"}}, "notes": ["In RPBE the reactant lies above the free molecule at this structure, so barriers and rates from that state mean little there."], "run_times": ["a search for a fragment's layers with the learned potential PET-MAD (116 atoms): 4,606 s on 16 vCPUs (AMD EPYC).", "anneals by molecular dynamics, and relaxations with a learned potential, and not DFT (92 atoms): 106 s on one shared H100.", "relaxations with a learned potential, and not DFT (92 atoms): 2 s on one shared H100.", "rev-vdW-DF2 relaxation of a slab in our DFT code, 4 runs (92 atoms): 141 to 341 s each on 16 vCPUs (AMD EPYC).", "rev-vdW-DF2 single point on a slab in our DFT code, with a search for lower electronic states, 3 runs (92 to 97 atoms): 31 to 668 s each on 16 vCPUs (AMD EPYC).", "a search for a fragment's poses with the learned potential PET-MAD (77 atoms): 394 s on 16 vCPUs (AMD EPYC).", "a search for a step's saddles with the learned potential PET-MAD, 2 runs (77 to 97 atoms): 1,252 to 1,657 s each on 16 vCPUs (AMD EPYC, Intel Xeon).", "a search for a fragment's poses among spectators with the learned potential PET-MAD (97 atoms): 627 s on 16 vCPUs (AMD EPYC).", "rev-vdW-DF2 search for a saddle and its ends in our DFT code, with the learned potential PET-MAD choosing the steps (97 atoms): 1,820 s on 16 vCPUs (Intel Xeon).", "r²SCAN+rVV10 single point on a slab in our DFT code, with a search for lower electronic states, 2 runs (92 to 97 atoms): 217 to 326 s each on 16 vCPUs (AMD EPYC).", "optB88-vdW single point on a slab in our DFT code, with a search for lower electronic states, 2 runs (92 to 97 atoms): 87 to 137 s each on 16 vCPUs (Intel Xeon).", "RPBE single point on a slab in our DFT code, with a search for lower electronic states, 2 runs (92 to 97 atoms): 46 to 92 s each on 16 vCPUs (AMD EPYC).", "rev-vdW-DF2 force constants of an adsorbate by finite differences in our DFT code (97 atoms): 628 s on 16 vCPUs (AMD EPYC)."]}